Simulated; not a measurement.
{"formula": "Ca4Zn2N", "space_group": "I4_1/amd", "property": "magnetic ground state among collinear orders", "method": {"name": "r²SCAN", "program": "dft", "known_error": "On metals with no moment on V to Ni or in an f shell in our tests, it told rightly whether a magnet has a net moment or is an antiferromagnet in 4 of 7, gave moments to 7 of 18 that have no magnetic order, and made weak magnets' moments several times too large. Its competing phases and elements may have used any of our builds. Put on one zero, their energies agreed within 0.13 meV per atom in nine of ten, but about one magnetic run in fifty ended in another state."}, "notes": ["The moments are spins alone, and a site's is that within a sphere whose radius is about 0.4 of its atom's shortest bond."], "caution": "Some of these results are doubtful; see the notes after them.", "values": {"magnetic_order": "antiferromagnetic", "kind_of_order_is_decided_in_this_method": true, "net_moment_μB_per_formula_unit": 0.0, "site_moments_μB": {"Zn": [0.09, -0.09, 0.03, -0.03]}, "list_of_orders": [{"order": "the ground state's order", "energy_meV_per_magnetic_atom": -38}, {"order": "no moments", "energy_meV_per_magnetic_atom": 0}]}, "structure": {"origin_choice": 2, "cell": {"a": 4.797, "c": 28.689}, "sites": [["Ca", "8e", 0, 0.25, 0.1247], ["Ca", "8e", 0, 0.25, 0.7929], ["Zn", "8e", 0, 0.25, 0.2809], ["N", "4a", 0, 0.75, 0.125]], "relaxed_in": "r²SCAN", "starting_structure": "a calculated one, made by putting other elements into a structure from the Materials Project or the Crystallography Open Database and relaxing it with the learned potential PET-OMat"}, "ground_state": {"method": "r²SCAN", "program": "dft", "energy_above_hull_meV_per_atom": 43}, "notes_on_the_results": {"notes": ["By their coarse meshes of k-points, the list's energies can be several meV off.", "Spins are opposed in all of the Zn–Zn pairs at 2.98 Å. Only some starts reach its moments, and DFT often gives such a metal moments that the real one lacks, so this one's may not be real.", "This is the lowest state found from seven collinear starts. The list's distances and energies, per magnetic atom, are from rougher runs with fewer k-points, on the structure relaxed from parallel spins. With the two compared states relaxed and with the full k-points, this state lies 34 meV per magnetic atom below the state without moments. The atoms that count as magnetic here are half of the Zn.", "In its magnetic order, a distortion shifts atoms by up to 0.02 Å, which is averaged out in the structure that is given."]}}